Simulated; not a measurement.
{"formula": "Na3GaSn3S8", "space_group": "R-3m", "property": "band gap", "method": {"name": "HSE06, without phonons or spin–orbit coupling, but for the values that name the coupling", "program": "dft", "known_error": "In our tests HSE06 closed several narrow gaps, of up to 0.3 eV, and an optical one of 0.75 eV. A zero can also be false where the real crystal has a lower symmetry."}, "notes": ["The calculation keeps the crystal's symmetry, so it could miss a gap that needs orbitals or charges to order, or atoms to pair."], "values": {"band_gap_eV": 0.0, "band_gap_with_spin_orbit_eV": 0.0}, "structure": {"cell": {"a": 7.521, "c": 20.452}, "sites": [["Na", "9d", 0.5, 0, 0.5], ["Ga", "3a", 0, 0, 0], ["Sn", "9e", 0.5, 0, 0], ["S", "6c", 0, 0, 0.2576], ["S", "18h", 0.1567, 0.8433, 0.0697]], "relaxed_in": "r²SCAN", "starting_structure": "a calculated one from the Alexandria database"}, "ground_state": {"method": "r²SCAN", "program": "dft", "energy_above_hull_meV_per_atom": 87, "band_gap_eV": 0.0, "band_gap_with_spin_orbit_eV": 0.0, "magnetic_order": "none"}, "notes_on_the_results": {"notes": ["When HSE06 is made self-consistent with spin–orbit coupling, there is still no gap.", "The remaining notes are on the crystal's structure and ground state.", "The ground state's Fermi level lies about 1.1 eV above a gap of about 0.9 eV, with 2 electrons between them for every 15 atoms."]}, "run_times": {"this_property": ["HSE06 single point with band energies (15 atoms, 4×4×4 k-mesh, bands at 3 k-points): 39 s on 16 vCPUs (Intel Xeon).", "r²SCAN+SOC single point with band energies (15 atoms, 108 k-points, with a search for the band edges over many further k-points): 21 s on 16 vCPUs (Intel Xeon).", "HSE06+SOC single point with band energies (15 atoms, 4×4×4 k-mesh, bands at 2 k-points): 4.7 min on 32 vCPUs (Intel Xeon).", "Together these used 2.7 vCPU-hours."]}}